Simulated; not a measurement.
{"formula": "Na3InBi2", "space_group": "P2_1/c", "property": "Bader charges", "method": {"name": "r²SCAN+rVV10, with Bader's analysis of the density", "program": "our DFT code", "known_error": "In our tests on over 100 crystals, our DFT code's and VASP's mean charges of an element differed by 0.01 e in the median, and by about 0.3 e at most, in perchlorates, where our DFT code's match a calculation with all the electrons."}, "notes": ["Sites are numbered by element in the order of the structure's list, and are given only where an element's atoms differ by 0.05 e or more.", "A Bader charge is not an oxidation state: in a salt it's usually smaller, and in an alloy it also counts how the atoms share the space.", "Our own script averages the atoms' charges, and gives any maximum of the density on a bond between two like atoms of a non-metal or metalloid to those atoms.", "Electrons between the atoms, as in an electride, count as an atom's unless the density has a maximum there.", "The values leave out spin–orbit coupling.", "The remaining notes are on the crystal's structure and ground state.", "The ground state's band edges weren't searched for again with spin–orbit coupling, so its gap with that may be too wide. The ground state's two gaps alone don't show whether spin–orbit coupling has inverted the bands."], "caution": "The crystal's structure or ground state is in some doubt; see the notes after the results.", "values": {"mean_charges_e": {"Na": 0.81, "In": 0.2, "Bi": -1.31}, "charges_of_unlike_sites_e": {"In1": 0.24, "In2": 0.18, "In3": 0.19, "Bi1": -1.34, "Bi2": -1.31, "Bi3": -1.3, "Bi4": -1.31, "Bi5": -1.26, "Bi6": -1.35}, "mean_basin_volumes_Å3": {"Na": 11.1, "In": 30.2, "Bi": 57.2}}, "structure": {"cell": {"a": 18.706, "b": 9.192, "c": 12.569, "beta": 98.81}, "sites": [["Na", "4e", 0.05, 0.1863, 0.0836], ["Na", "4e", 0.0713, 0.0667, 0.8061], ["Na", "4e", 0.119, 0.6816, 0.7677], ["Na", "4e", 0.219, 0.1783, 0.4252], ["Na", "4e", 0.2376, 0.0652, 0.1465], ["Na", "4e", 0.285, 0.6854, 0.1093], ["Na", "4e", 0.3889, 0.1512, 0.7554], ["Na", "4e", 0.4096, 0.0753, 0.48], ["Na", "4e", 0.4486, 0.6762, 0.4302], ["In", "4e", 0.094, 0.5638, 0.0508], ["In", "4e", 0.2515, 0.5763, 0.385], ["In", "4e", 0.417, 0.5617, 0.7172], ["Bi", "4e", 0.0425, 0.1086, 0.355], ["Bi", "4e", 0.1243, 0.6308, 0.5017], ["Bi", "4e", 0.2094, 0.1032, 0.6879], ["Bi", "4e", 0.2958, 0.6202, 0.8464], ["Bi", "4e", 0.3678, 0.0953, 0.0131], ["Bi", "4e", 0.4688, 0.6342, 0.1691]], "relaxed_in": "r²SCAN+rVV10", "starting_structure": "a measured one from the Crystallography Open Database"}, "ground_state": {"method": "r²SCAN+rVV10", "program": "our DFT code", "energy_above_hull_meV_per_atom": 0, "magnetic_order": "none"}, "notes_on_the_results": {"notes": ["The remaining notes are on the crystal's structure and ground state.", "The ground state's bands, in r²SCAN+rVV10, touch or overlap only slightly, and that functional can close a real gap."]}, "run_times": {"this_property": ["Our DFT code, r²SCAN+rVV10 single point with Bader charges (72 atoms, 50 k-points): 5.9 min on 16 vCPUs (Intel Xeon)."]}}